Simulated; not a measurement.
{"subject": "GaAs with Sb on 6.25% of the As sites (1.4×10²¹ cm⁻³)", "series": ["Dopants on 6.25% of the As sites of GaAs (1.4×10²¹ cm⁻³)", "Sb on As in GaAs"], "host": {"name": "GaAs", "space_group": "F-43m", "conventional_vectors_ang": {"a": [5.668, 0.0, 0.0], "b": [0.0, 5.668, 0.0], "c": [0.0, 0.0, 5.668]}, "about": "Its lattice was relaxed beforehand in our DFT code, with r²SCAN.", "conduction_edge_at": "Γ", "valence_edge_at": "Γ"}, "cell": {"about": "One neutral dopant in a periodic cell with the undoped lattice, so the dopants form an ordered array, all of them substitutional, with no pairs, clusters or compensating defects. It doesn't show whether so much can be dissolved, or how much of it would be active in a real sample. In particular, one neutral dopant can't form a negative DX centre by taking another's electron.", "formula": "Ga16As15Sb", "nearest_dopants_apart_ang": 9.8, "vectors_ang": [[-5.668, 5.668, 5.668], [5.668, -5.668, 5.668], [5.668, 5.668, -5.668]]}, "structure": {"method": "r²SCAN in VASP 6.6.1 (our patched build), on a k-mesh of 3×3×3, through Γ, with our own optimiser. PBEsol first relaxed 6 starts with no symmetry in a cell of 64 atoms: the dopant on its site, with its neighbours moved out or in, with a bond broken in either of two ways, and shaken. r²SCAN then relaxed the lowest few there, each with the symmetry that it nearly had, and the best once more with no symmetry and a bond stretched. The lowest, and up to three others that might be lower at this concentration, were then relaxed in this cell. A form with less symmetry is taken only if it's lower by about 0.03 eV. In r²SCAN, a dopant whose valence differs from the replaced atom's began with a moment, and unless one is given lost it, or was lower without it. A hybrid's own relaxation, which wasn't run, might trap a carrier that this leaves free.", "site": "As site, beside 4 Ga", "point_group": "-43m", "keeps_the_site's_symmetry": true, "dopant's_move_ang": 0.0, "bonds_ang": ["Ga 2.584", "Ga 2.584", "Ga 2.584", "Ga 2.584"], "the_replaced_atom's_bonds_ang": ["Ga 2.454", "Ga 2.454", "Ga 2.454", "Ga 2.454"], "atoms_near_the_dopant_ang": ["Sb 0.000 0.000 0.000", "Ga -1.492 -1.492 -1.492", "Ga 1.492 1.492 -1.492", "Ga 1.492 -1.492 1.492", "Ga -1.492 1.492 1.492", "As 0.000 -2.856 2.856", "As 0.000 2.856 -2.856", "As -2.856 0.000 2.856", "As 2.856 2.856 0.000", "As 2.856 0.000 2.856", "As -2.856 2.856 0.000", "As 0.000 2.856 2.856", "As 0.000 -2.856 -2.856", "As 2.856 0.000 -2.856", "As 2.856 -2.856 0.000", "As -2.856 0.000 -2.856", "As -2.856 -2.856 0.000"]}, "lattice_strain": {"method": "r²SCAN in VASP 6.6.1 (our patched build): the doped cell's stress, less the undoped cell's and corrected for the plane waves' cutoff and the forces left on its atoms, over the host's stiffness. This is the strain that would free the cell, to first order, averaged over the dopant's orientations. It includes the free carriers' own effect. The bands below are at the undoped lattice, and the gap's further change is the undoped host's under this strain, in r²SCAN.", "known_error": "Against measured lattices, for 17 dopants in Si, Ge, diamond, GaAs, GaSb and two oxides, the median error in the strain over the dopants' density was 0.25 Å³, or 9%, with every sign right, which passed our check. In those oxides, Nb's in SrTiO₃ was 1% too large, and Sn's in In₂O₃ 37% too small. It has no layered host.", "mean_linear_strain_percent": 0.531, "linear_strain_over_the_dopants'_density_ang3": 3.86, "gap's_further_change_eV": -0.127}, "bands": {"method": "Each method is a self-consistent run in VASP 6.6.1 (our patched build) on the structure above, with a Gaussian smearing of 0.08 eV and no spin–orbit coupling. Our own script unfolds its orbitals by projecting them on the host's Bloch states. A doped cell's band edge is where most of the weight of the host's edge state has gone, so the dopant's own states may lie in the gap beyond it. Where the dopant splits degenerate states, an edge or valley is the mean of those that fold onto one k-point of the cell. Changes are from the same cell with no dopant, and an edge's own shift is against the mean potential at the cores of the host's atoms beyond the dopant's neighbours. A share on an atom is that of the weight within all the atoms' spheres. Carriers count as free where over half of their orbital (or 35%, if that gives a whole number of them) lies on the host's few states nearest the edge, or nearly all on its nearest dozen, and the edge itself holds some. Two filled orbitals that share one such state evenly count as one. The plane waves reach 430 eV, with the PAW files As_GW, Ga_d_GW and Sb_GW. The array folds host states near the conduction edge onto each other, and the dopant's self-consistent potential mixes them. The scattering potential is the root-mean-square matrix element between those that first become nearly level, about 0.41 eV from the edge and 1.11 Å⁻¹ apart, times the cell's volume. Where a second band is nearly level at the same wavevector, the mean includes the element with it too, which may be zero by symmetry. In the Born approximation the rate of scattering between them goes as its square. It isn't a mobility, and says nothing of scattering between other states. It's left out where the dopant mixes them strongly with further levels.", "known_error": "For 11 isovalent dopants in tetrahedral hosts and In₂O₃, HSE06's change of gap, with the lattice free, always had the measured sign, and a median error of 0.02 eV, or 18% (15 to 34% in the meta-GGAs). It missed our check on the differences between one host's dopants. In our tests on F in ZnO and Al in Si, a cutoff of 620 eV with finer grids moved the meta-GGAs' change of gap, Fermi level and mass by at most 1%. For Al in 54 atoms of Si, a finer k-mesh moved HSE06's by 3%, 1% and under 1%. The array's shape matters. For 147 dopants in two shapes of cell, scaled to one concentration, r²SCAN's change of gap differed by a median of 0.012 eV (28% of it), and for one in ten by over 0.04 eV, or more than its own size. ", "HSE06, a screened hybrid": {"k_mesh": "2×2×2, shifted off Γ", "spin": "It was run without spin.", "outcome": "It gives no free carriers.", "undoped_gap_eV": 1.3, "gap_change_eV": 0.006, "conduction_edge": {"shift_eV": 0.087, "weight_kept_percent": 93, "on_the_dopant_percent": 1.8}, "valence_edge": {"shift_eV": 0.08, "weight_kept_percent": 97, "on_the_dopant_percent": 11.0}, "gap_between_the_cell's_filled_and_empty_bands_at_the_k_points_run_eV": 1.306, "next_valleys": [{"band": "conduction", "at": "L", "from_the_edge_when_undoped_eV": 0.414, "change_eV": -0.044}], "conduction_band_at_the_level_that_one_electron_for_each_dopant_would_reach": {"slope_over_the_undoped_band's": 1.01, "at_each_pair_of_k_points": [1.01, 1.01, 1.01, 1.01], "with_only_the_seven_nearest_put_down_to_the_array": 1.0, "with_the_array's_own_slowing": 0.99, "weight_kept_percent": 97, "on_the_dopant_percent": 2.7, "mostly_in_its_shell": "d", "on_the_replaced_atom_when_undoped_percent": 2.4}, "scattering_potential_for_electrons_eV_ang3": 45.0}, "r²SCAN, a meta-GGA": {"k_mesh": "6×6×6, shifted off Γ", "spin": "It was run without spin.", "outcome": "It gives no free carriers.", "gap_change_eV": 0.008, "conduction_edge": {"shift_eV": 0.087, "weight_kept_percent": 94, "on_the_dopant_percent": 1.8}, "valence_edge": {"shift_eV": 0.079, "weight_kept_percent": 97, "on_the_dopant_percent": 10.0}, "gap_between_the_cell's_filled_and_empty_bands_at_the_k_points_run_eV": 0.933, "next_valleys": [{"band": "conduction", "at": "L", "from_the_edge_when_undoped_eV": 0.411, "change_eV": -0.044}], "conduction_band_at_the_level_that_one_electron_for_each_dopant_would_reach": {"slope_over_the_undoped_band's": 1.01, "at_each_pair_of_k_points": [1.01, 1.01, 1.01, 1.01], "with_only_the_seven_nearest_put_down_to_the_array": 1.0, "with_the_array's_own_slowing": 0.99, "weight_kept_percent": 97, "on_the_dopant_percent": 2.7, "mostly_in_its_shell": "d", "on_the_replaced_atom_when_undoped_percent": 2.4}, "scattering_potential_for_electrons_eV_ang3": 45.0}, "TASK, a meta-GGA made for band gaps": {"k_mesh": "6×6×6, shifted off Γ", "spin": "It was run without spin.", "outcome": "It gives no free carriers.", "gap_change_eV": -0.005, "conduction_edge": {"shift_eV": 0.093, "weight_kept_percent": 94, "on_the_dopant_percent": 1.7}, "valence_edge": {"shift_eV": 0.099, "weight_kept_percent": 97, "on_the_dopant_percent": 10.0}, "gap_between_the_cell's_filled_and_empty_bands_at_the_k_points_run_eV": 1.531, "next_valleys": [{"band": "conduction", "at": "L", "from_the_edge_when_undoped_eV": 0.34, "change_eV": -0.041}], "conduction_band_at_the_level_that_one_electron_for_each_dopant_would_reach": {"slope_over_the_undoped_band's": 1.01, "at_each_pair_of_k_points": [1.01, 1.01, 1.01, 1.01], "with_only_the_seven_nearest_put_down_to_the_array": 1.0, "with_the_array's_own_slowing": 0.99, "weight_kept_percent": 97, "on_the_dopant_percent": 2.5, "mostly_in_its_shell": "d", "on_the_replaced_atom_when_undoped_percent": 2.4}, "scattering_potential_for_electrons_eV_ang3": 46.0}, "LAK, a meta-GGA made for gaps and bonding": {"k_mesh": "6×6×6, shifted off Γ", "spin": "It was run without spin.", "outcome": "It gives no free carriers.", "gap_change_eV": -0.016, "conduction_edge": {"shift_eV": 0.073, "weight_kept_percent": 91, "on_the_dopant_percent": 1.6}, "valence_edge": {"shift_eV": 0.089, "weight_kept_percent": 96, "on_the_dopant_percent": 11.0}, "gap_between_the_cell's_filled_and_empty_bands_at_the_k_points_run_eV": 1.389, "next_valleys": [{"band": "conduction", "at": "L", "from_the_edge_when_undoped_eV": 0.276, "change_eV": -0.034}], "conduction_band_at_the_level_that_one_electron_for_each_dopant_would_reach": {"slope_over_the_undoped_band's": 1.01, "at_each_pair_of_k_points": [1.01, 1.01, 1.01, 1.01], "with_only_the_seven_nearest_put_down_to_the_array": 1.0, "with_the_array's_own_slowing": 0.99, "weight_kept_percent": 97, "on_the_dopant_percent": 2.8, "mostly_in_its_shell": "d", "on_the_replaced_atom_when_undoped_percent": 2.4}, "scattering_potential_for_electrons_eV_ang3": 43.0}, "agreement": "The methods agree on the number of free carriers. At the undoped lattice the gap changes by no more than 0.01 eV in HSE06, r²SCAN and TASK, and narrows in LAK."}, "run_times": ["PBEsol relaxation of a doped cell in VASP, 6 runs (64 atoms): 243 to 380 s each on 8 vCPUs (Intel Xeon).", "r²SCAN relaxation of a doped cell in VASP, 2 runs (64 atoms): 397 to 5,342 s each on 32 vCPUs (AMD EPYC, Intel Xeon).", "r²SCAN relaxation of a doped cell in VASP (32 atoms): 614 s on 8 vCPUs (Intel Xeon).", "r²SCAN stress of the doped cell in VASP (32 atoms): 721 s on 16 vCPUs (AMD EPYC).", "r²SCAN stress of the undoped cell in VASP (32 atoms): 564 s on 16 vCPUs (Intel Xeon).", "r²SCAN bands of the doped cell in VASP (32 atoms): 608 s on 16 vCPUs (AMD EPYC).", "r²SCAN bands of the undoped cell in VASP (32 atoms): 612 s on 16 vCPUs (AMD EPYC).", "TASK bands of the doped cell in VASP (32 atoms): 603 s on 16 vCPUs (AMD EPYC).", "TASK bands of the undoped cell in VASP (32 atoms): 593 s on 16 vCPUs (AMD EPYC).", "LAK bands of the doped cell in VASP (32 atoms): 608 s on 16 vCPUs (AMD EPYC).", "LAK bands of the undoped cell in VASP (32 atoms): 510 s on 16 vCPUs (Intel Xeon).", "HSE06 bands of the doped cell in VASP (32 atoms): 1,558 s on 32 vCPUs (AMD EPYC).", "HSE06 bands of the undoped cell in VASP (32 atoms): 886 s on 32 vCPUs (AMD EPYC)."]}